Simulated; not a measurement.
{"formula": "La8CoAu2", "space_group": "C2/m", "property": "Bader charges", "method": {"name": "r²SCAN, with Bader's analysis of the density", "program": "our DFT code", "known_error": "In our tests on over 100 crystals, our DFT code's and VASP's mean charges of an element differed by 0.01 e in the median, and by about 0.3 e at most, in perchlorates, where our DFT code's match a calculation with all the electrons."}, "notes": ["Sites are numbered by element in the order of the structure's list, and are given only where an element's atoms differ by 0.05 e or more.", "A Bader charge is not an oxidation state: in a salt it's usually smaller, and in an alloy it also counts how the atoms share the space.", "Our own script averages the atoms' charges, and gives any maximum of the density on a bond between two like atoms of a non-metal or metalloid to those atoms.", "Electrons between the atoms, as in an electride, count as an atom's unless the density has a maximum there.", "The values leave out spin–orbit coupling.", "The remaining notes are on the crystal's structure and ground state.", "r²SCAN puts the magnetic metals Cr, Fe and Co too low in energy beside many of their compounds, so one that has been made can seem unstable, most of all where that element is among its competing phases.", "r²SCAN can give a metal moments that are too large, or that the real one lacks, and can choose the wrong order."], "values": {"mean_charges_e": {"La": 0.74, "Co": -1.78, "Au": -2.07}, "charges_of_unlike_sites_e": {"La1": 0.57, "La2": 1.01, "La3": 0.67, "La4": 0.7}, "mean_basin_volumes_Å3": {"La": 29.0, "Co": 30.4, "Au": 35.6}}, "structure": {"cell": {"a": 19.161, "b": 5.24, "c": 7.041, "beta": 109.35}, "sites": [["La", "4i", 0.0885, 0, 0.4603], ["La", "4i", 0.1675, 0, 1.0045], ["La", "4i", 0.2987, 0, 0.6654], ["La", "4i", 0.4788, 0, 0.1982], ["Co", "2a", 0, 0, 0], ["Au", "4i", 0.3294, 0, 0.2638]], "relaxed_in": "r²SCAN", "starting_structure": "a guess, made by putting other elements into a known structure and scaling its cell"}, "ground_state": {"method": "r²SCAN", "program": "our DFT code", "energy_above_hull_meV_per_atom": 44, "magnetic_order": "antiferromagnetic"}, "run_times": {"this_property": ["Our DFT code, r²SCAN single point with Bader charges (22 atoms, 168 k-points, spin-polarised): 13 min on 16 vCPUs (Intel Xeon)."]}}